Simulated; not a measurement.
{"formula": "Sr2Rh3PtSn4", "space_group": "P-4m2", "property": "optical response and colour of a metal", "method": {"name": "r²SCAN", "program": "dft", "known_error": "In our tests on 21 metals, its reflectance near 633 nm missed the measured one by 4 percentage points in the median, but by 19 to 28 in copper, TiN and AuAl₂, and in an earlier test by 38 in VN."}, "notes": ["The spectrum is that of independent particles, without local fields or spin–orbit coupling. The free electrons' damping isn't calculated, but taken as 0.1 eV. The transitions between bands are smeared by 0.1 eV, and their lifetimes, which would smooth peaks and dips, are left out.", "A reflectance is a flat surface's at normal incidence, and the colour is that of its mirror reflection in daylight. They and ε are means over polarisations. The film is free-standing and has that mean ε, and the sunlight is AM1.5G. The sphere is far smaller than the wavelength, and a value for a range is a mean over photon energy.", "The lowest plasmon is taken as the first energy at which ε₁ rises through zero with an ε₂ under 2, or under 5 if that zero is sharp. The strongest peak of energy loss can lie far higher. Over 8 eV ε₁ often grazes zero, so the plasmon can be many eV wide, and another zero could have counted. Its energy hasn't been tested against measurement."], "values": {"unscreened_plasma_energy_of_free_electrons_eV": 4.05, "least_unscreened_plasma_energy_over_polarisations_eV": 2.53, "polarisation_of_plasmon_and_onset": "across c", "lowest_plasmon_eV": 11.82, "interband_onset_eV": null, "reflectance_percent": {"450 nm": 45, "550 nm": 54, "633 nm": 59, "650 nm": 61}, "permittivity_at_633_nm": {"ε1": -6.5, "ε2": 11}, "interband_ε2": {"0.5 eV": 100, "0.75 eV": 52, "1 eV": 30, "1.25 eV": 22, "1.5 eV": 14, "2 eV": 10, "3 eV": 6.8, "5 eV": 6.3}, "plasmonic_quality_−ε1/ε2_at_633_nm": 0.62, "colour_CIELAB": {"L*": 78, "a*": 2, "b*": 9, "C*": 9}, "sunlight_absorbed_by_an_opaque_piece_percent": 36, "daylight_through_a_10_nm_film_percent": 42, "width_of_hyperbolic_range_eV": 0.0, "absorption_of_a_small_sphere_in_water_um2_per_um3": {"400 to 700 nm": 31, "700 to 1350 nm": 5.9}, "mean_interband_ε2_from_800_to_2500_nm": 37}, "structure": {"cell": {"a": 4.616, "c": 10.552}, "sites": [["Sr", "2g", 0, 0.5, 0.2439], ["Rh", "1a", 0, 0, 0], ["Rh", "2g", 0, 0.5, 0.6266], ["Pt", "1b", 0.5, 0.5, 0], ["Sn", "1c", 0.5, 0.5, 0.5], ["Sn", "1d", 0, 0, 0.5], ["Sn", "2g", 0, 0.5, 0.8744]], "relaxed_in": "r²SCAN", "starting_structure": "a calculated one from the Alexandria database"}, "ground_state": {"method": "r²SCAN", "program": "dft", "energy_above_hull_meV_per_atom": 39, "magnetic_order": "none"}, "notes_on_the_results": {"notes": ["The free electrons' plasma energy is 4.05 eV (4.6 across c and 2.5 along c). The plasmon is given for light polarised across c, where the crystal conducts best. That polarisation's ε₁ first rises through zero at 3.68 eV, but with an ε₂ of 5.7 that is too damped to count as a plasmon. The lowest zero that is sharp, or has little loss, is the plasmon at 11.82 eV.", "Up to 8 eV, the mean ε₂ of the transitions between bands has a local peak of 6.5 at 5.4 eV. For light polarised across c, the ε₂ of the transitions between bands is already over 1 at 0.3 eV, the lowest energy that is looked at, so no onset is given. A clear window, in which it stays under 1 just above the plasmon, is looked for only where the plasmon lies under 5 eV.", "At 633 nm, depending on the polarisation, it reflects 58% across c and 62% along c, a contrast of 4 points.", "The absorption of a small sphere of it in water has no strong, clear peak between 0.5 and 5 eV. The sphere's plasmon needs ε₁ near −3.5 and a small ε₂.", "From 6.22 eV to 7.55 eV, ε₁ is negative for one polarisation and positive for another, and that is the widest of several such stretches. But to count as hyperbolic it has to be larger in size than ε₂ in both, and no such range is 0.05 eV wide. Within that stretch it comes nearest at 7.02 eV, where ε is −0.57 + 5.3i across c and 0.54 + 5.0i along c."]}, "run_times": {"this_property": ["r²SCAN single point with independent-particle optics (10 atoms, 256 k-points, 128-point k-mesh for the optics, 172 bands, k·p interpolation between the k-points): 2.2 min on 4 vCPUs (AMD EPYC)."]}}